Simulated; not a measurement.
{"series": "CH3N(CH2)CH2CH(CH3)O*, on the clean faces of conductors", "what_changes": "the face", "about": "These values are gathered from the members' own records, and the series may have further members that aren't given here. A pair of members is compared in the methods that have both. The methods disagree on it if two put it in opposite orders, each by more than any stated margin, and it's otherwise too close to tell if one is within that margin. Signs are counted likewise. A percentage is null where the mean size is within the margin. Agreement between methods doesn't show that they're right.", "quantities": [{"quantity": "the energy of 5 CH4(g) + NH3(g) + H2O(g) → CH3N(CH2)CH2CH(CH3)O* + 7 H2(g), in eV", "methods_and_checks": ["Plane-wave PAW DFT. rev-vdW-DF2 made the structures and vibrations, from starts that learned potentials proposed, and r²SCAN+rVV10, optB88-vdW and RPBE are single points on those structures. optB88-vdW is close kin to rev-vdW-DF2, so their agreement shows little, and RPBE has no dispersion, so it binds large fragments too weakly. A star marks what is adsorbed. Each fragment is alone in its cell on a clean face, where a film that grows is crowded and rough. Energies are electronic, with no zero-point energy unless they say so. Against 9 binding energies of H, O and small molecules on Ru, Rh and Ir, derived from measurements, the mean absolute error was 0.33 eV (29% of the mean size) in rev-vdW-DF2, 0.49 (43%) in r²SCAN+rVV10, 0.33 (29%) in optB88-vdW and 0.29 (25%) in RPBE. In rev-vdW-DF2, all of them were too strong. RPBE's error is mostly that of NH₃ and two alkanes, which it binds too weakly or not at all. In rev-vdW-DF2, 7 differences between them of over 0.2 eV (0.61 on average) were 25% off, and 100% had the right sign. So rev-vdW-DF2 missed our pass mark (0.2 eV and 25%, with differences under 50% off and 85% right in sign). Trends between faces are barely tested. No measured case had a halogen, a precursor or a large ligand, or was on Mo or a compound."], "members": [{"member": "Ni(111)", "rev-vdW-DF2": 3.69, "r²SCAN+rVV10": 3.82, "optB88-vdW": 3.54, "RPBE": 6.64}, {"member": "δ-Ni₂Si(100)", "rev-vdW-DF2": 3.29, "r²SCAN+rVV10": 3.61, "optB88-vdW": 3.18, "RPBE": 5.95}, {"member": "θ-CuAl₂(101)", "note": "It moves an atom of the slab by 0.8 Å, so it doesn't simply lie on the face as that was cut.", "rev-vdW-DF2": 3.16, "r²SCAN+rVV10": 3.64, "optB88-vdW": 2.91, "RPBE": 5.6}], "agreement": {"margin": 0.05, "all methods but RPBE": {"on_each_member's_sign": {"agree": 3, "disagree": 0}, "on_each_pair's_order": {"agree": 2, "disagree": 0, "too_close_to_tell": 1}}, "all methods": {"on_each_member's_sign": {"agree": 3, "disagree": 0}, "on_each_pair's_order": {"agree": 2, "disagree": 0, "too_close_to_tell": 1}}, "r²SCAN+rVV10 against rev-vdW-DF2": {"on_each_member's_sign": {"agree": 3, "disagree": 0}, "on_each_pair's_order": {"agree": 2, "disagree": 0, "too_close_to_tell": 1}, "mean_difference": 0.31, "mean_absolute_difference_as_percent_of_the_mean_size": 9.2, "mean_absolute_difference_in_changes_between_members_as_percent_of_their_mean_size": 66.0}, "optB88-vdW against rev-vdW-DF2": {"on_each_member's_sign": {"agree": 3, "disagree": 0}, "on_each_pair's_order": {"agree": 3, "disagree": 0}, "mean_difference": -0.17, "mean_absolute_difference_as_percent_of_the_mean_size": 5.0, "mean_absolute_difference_in_changes_between_members_as_percent_of_their_mean_size": 26.4}, "RPBE against rev-vdW-DF2": {"on_each_member's_sign": {"agree": 3, "disagree": 0}, "on_each_pair's_order": {"agree": 3, "disagree": 0}, "mean_difference": 2.68, "mean_absolute_difference_as_percent_of_the_mean_size": 79.4, "mean_absolute_difference_in_changes_between_members_as_percent_of_their_mean_size": 96.2}}}]}